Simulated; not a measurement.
{"formula": "Ir", "space_group": "Fm-3m", "property": "dilute substitutional solute", "of": {"solute": "V"}, "method": {"name": "r²SCAN supercell, relaxed in a fixed cell and corrected for its strain", "program": "dft", "known_error": "In pure non-magnetic metals, plain r²SCAN missed 22 measured heats of solution by 0.13 eV on average and up to 0.5, 32 changes of volume by 0.6 Å³ and up to 3.8, with transition metals' the worst, and 18 bindings with a vacancy by 0.07 eV and up to 0.2, and all three heats at saturation were 0.3 to 0.7 eV too high."}, "notes": ["One atom of V took the place of one of Ir in a supercell of 48 atoms that repeats every 9.4 Å, and the atoms were relaxed in the fixed cell.", "No site between the atoms was calculated. Each relaxation kept its starting symmetry, so a lower form with less would have been missed. Zero-point motion and the entropy of vibrations are left out.", "The values leave out spin–orbit coupling."], "caution": "The crystal's structure or ground state is in some doubt; see the notes after the results.", "values": {"replaces": "Ir", "heat_of_solution_from_its_element_eV": -2.07, "heat_of_solution_at_saturation_eV": 0.14, "change_of_volume_Å3_per_solute_atom": -1.5}, "structure": {"cell": {"a": 3.844}, "sites": [["Ir", "4a", 0, 0, 0]], "relaxed_in": "r²SCAN", "starting_structure": "a measured one from the Crystallography Open Database"}, "ground_state": {"method": "r²SCAN", "program": "dft", "energy_above_hull_meV_per_atom": 0, "magnetic_order": "none"}, "notes_on_the_results": {"notes": ["Its heat of solution is −2.07 eV, counted from bcc V (space group Im-3m), so dissolving it gives off heat. At saturation the heat is 0.14 eV, with a chemical potential, counted from the element at 0 K, of −2.22 eV for V, in equilibrium with solid VIr₃ from the Materials Project. The higher that is, the less dissolves.", "Relaxing moves the nearest atoms: 12 Ir by 0.03 Å inwards on average. By the cell's stress and the host's bulk modulus, each atom of V would shrink the crystal by 1.5 Å³, or 10% of a mean atom's volume. The V has next to no moment.", "The remaining notes are on the crystal's structure and ground state.", "Learned potentials relaxed some other structures of this formula and put them higher, and DFT didn't calculate them, so one may still be lower."]}, "run_times": {"this_property": ["Choice of a supercell: 4 s on 16 vCPUs (AMD EPYC).", "r²SCAN single point, 3 runs (1 atom, 10,368 k-points): 27 to 28 s each on 4 vCPUs (AMD EPYC), summing to 82 s.", "r²SCAN single point, 2 runs (48 atoms): 59 s (3×3×3 k-mesh, spin-polarised) and 2.9 min (6×6×6 k-mesh) on 16 vCPUs (AMD EPYC).", "r²SCAN relaxation in a fixed cell, 4 runs (48 atoms, 3×3×3 k-mesh, 4 steps): from 35 s to 1.9 min (spin-polarised) on 16 vCPUs (AMD EPYC), summing to 4.7 min.", "Together these used 2.4 vCPU-hours.", "Its runs, timed or not, include those on the perfect crystal, but not any shared ones behind its elements' energies and its competing phases."]}}